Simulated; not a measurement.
{"formula": "Ba2PdPtAu6", "space_group": "C2/m", "property": "plasma frequency and Fermi velocity", "method": {"name": "r²SCAN", "program": "The DFT code and BoltzTraP2 26.3.1", "known_error": "In our tests on 28 metals, its plasma frequencies missed the measured ones by 13% in the median and were mostly too high, most of all in the magnets Fe and FeSn, at 1.7 and 2.6 times the measured."}, "notes": ["BoltzTraP2 interpolated the bands from 641 irreducible k-points. The sums over the Fermi surface are at 300 K, without spin–orbit coupling. The plasma frequency is Drude's, unscreened. All electrons are taken to have one mean free path λ, which isn't calculated. Correlations that make electrons heavier are left out."], "structure": {"cell": {"a": 13.261, "b": 5.53, "c": 9.41, "beta": 134.9}, "sites": [["Ba", "4i", 0.4564, 0, 0.2084], ["Pd", "2a", 0, 0, 0], ["Pt", "2c", 0, 0, 0.5], ["Au", "4i", 0.1375, 0, 0.3865], ["Au", "8j", 0.2496, 0.2503, 0.7363]], "relaxed_in": "r²SCAN", "starting_structure": "a calculated one from the Alexandria database"}, "values": {"plasma_frequency_eV": 3.65, "rms_fermi_velocity_1e5_m_per_s": 7.02, "resistivity_times_mean_free_path_1e-16_ohm_m2": 27.3, "lowest_plasma_frequency_eV": 3.13, "highest_plasma_frequency_eV": 3.91, "resistivity_times_mean_free_path_along_best_axis_1e-16_ohm_m2": 24.2, "resistivity_times_mean_free_path_along_worst_axis_1e-16_ohm_m2": 35.3}, "ground_state": {"method": "r²SCAN", "program": "dft", "energy_above_hull_meV_per_atom": 36, "magnetic_order": "none"}, "notes_on_the_results": {"notes": ["The plasma frequency is 3.91 eV along b, 3.85 at 16° from a and 3.13 at 16° from the normal to the ab plane, with a root mean square of 3.65. On their own k-mesh, these sums have 0.25 states per eV and atom at the Fermi level.", "The resistivity times λ is 24.2 × 10⁻¹⁶ Ω m² at 10° from a, 24.9 along b and 35.3 at 10° from the normal to the ab plane, with a harmonic mean of 27.3."]}, "run_times": {"this_property": ["r²SCAN single point with band energies, 5 runs (10 atoms, 180 k-points): from 16 s (bands at 94 k-points) to 41 s (bands at 320 k-points) on 16 vCPUs (AMD EPYC), summing to 2.4 min.", "BoltzTraP2, band interpolation and Boltzmann transport, 3 runs (10 atoms, 4 bands): from 3 s (94 irreducible k-points) to 6 s (641 irreducible k-points) on 4 vCPUs (AMD EPYC), summing to 13 s.", "Together these used 39 vCPU-minutes."]}}